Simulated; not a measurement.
{"formula": "Cs2KMnF6", "space_group": "I4/mmm", "property": "effective masses", "method": {"name": "r²SCAN+U without spin–orbit coupling or phonons, as the bare bands' conductivity masses, averaged over each edge's carriers at 300 K", "program": "The DFT code and BoltzTraP2 26.3.1"}, "notes": ["A carrier's mass is the harmonic mean over directions.", "The distance to the next band is the least at one k-point, among the states within 0.1 eV of the edge.", "A density-of-states mass is that of one band with both spins which would hold as many carriers.", "The moments are held in their order, which a real crystal may have lost at 300 K. Another order, even of nearly the same energy, can halve or double a heavy mass.", "Values are capped at 50 mₑ. A heavier mass is only rough, and the interpolation's noise can make it far too light.", "These masses can depend strongly on the U, and with the same U two codes differed by a quarter in one of our tests. Real carriers in such a crystal may hop as small polarons, which are left out.", "Coordinates of k are in the reciprocal axes of the conventional cell.", "The remaining notes are on the crystal's structure and ground state.", "In our tests on five chlorides and bromides, the gap in r²SCAN with a U was up to 1.5 eV too narrow. We have tested no fluoride, whose gap may be several eV too narrow.", "r²SCAN+U can choose the wrong magnetic order, or give one to a crystal that really has none."], "caution": "Some of these results are doubtful; see the notes after them.", "structure": {"cell": {"a": 6.293, "c": 9.332}, "sites": [["Cs", "4d", 0, 0.5, 0.25], ["K", "2a", 0, 0, 0], ["Mn", "2b", 0, 0, 0.5], ["F", "4e", 0, 0, 0.2743], ["F", "8h", 0.2893, 0.2893, 0]], "relaxed_in": "r²SCAN+U (U = 1.7 eV on Mn)", "starting_structure": "a calculated one from the Materials Project"}, "values": {"electron_mass_mₑ": 6.0, "electron_masses_by_direction_mₑ": {"in the ab plane": 4.0, "along c": "over 50"}, "electron_density_of_states_mass_mₑ": 6.1, "effective_density_of_conduction_states_at_300_K_per_cm3": 3.8e+20, "conduction_bottom_at": "zone-boundary point k = (0.5, 0.5, 0)", "distance_to_the_next_conduction_band_of_its_spin_eV": 3.58, "distance_to_the_conduction_bottom_of_the_other_spin_eV": 2.06, "hole_mass_mₑ": 6.6, "hole_masses_by_direction_mₑ": {"in the ab plane": "over 50", "along c": 2.4}, "hole_density_of_states_mass_mₑ": 11, "effective_density_of_valence_states_at_300_K_per_cm3": 9.3e+20, "valence_top_at": "zone-boundary point k = (0.5, 0, 0.5)", "distance_to_the_next_valence_band_of_its_spin_eV": 1.67, "distance_to_the_valence_top_of_the_other_spin_eV": 2.1}, "ground_state": {"method": "r²SCAN+U", "program": "dft", "energy_above_hull_meV_per_atom": 0, "magnetic_order": "ferromagnetic", "kind_of_order_is_decided_in_this_method": false}, "notes_on_the_results": {"notes": ["Electrons, whose edge lies at the zone-boundary point k = (0.5, 0.5, 0): 4.02 mₑ in the ab plane and 12000 along c, with a harmonic mean of 6.03. Their density-of-states mass, that of one band with both spins which would hold as many carriers as all their valleys do, is 6.11 mₑ. At the edge's own wavevector, the next band of its spin lies 5.27 eV higher. Among the states within 0.1 eV of the edge, that vertical distance falls to about 3.58 eV. The other spin's edge lies about 2.06 eV higher.", "Holes, whose edge lies at the zone-boundary point k = (0.5, 0, 0.5): 52 mₑ in the ab plane and 2.40 along c, with a harmonic mean of 6.60. Their density-of-states mass, that of one band with both spins which would hold as many carriers as all their valleys do, is 11.1 mₑ. At the edge's own wavevector, the next band of its spin lies 1.80 eV lower. Among the states within 0.1 eV of the edge, that vertical distance falls to about 1.67 eV. The other spin's edge lies about 2.10 eV lower.", "The gap of these bands, 1.74 eV, is well under HSE06's, 3.58, but HSE06 can overstate the gaps of such compounds, so either may be the nearer.", "The remaining notes are on the crystal's structure and ground state.", "The magnetic order is undecided, since the lowest states are too close to rank with confidence."], "on_the_method": {"known_error": "We have no test on magnets or on bands as narrow as its electrons' and holes', whose masses depend strongly on the functional and the U, and whose real carriers often hop as small polarons."}}, "run_times": {"this_property": ["r²SCAN+U single point with band energies, 4 runs (10 atoms, 6×6×6 k-mesh, spin-polarised): from 9 s (bands at 40 k-points) to 32 s (bands at 320 k-points) on 16 vCPUs (AMD EPYC), summing to 84 s.", "r²SCAN+U single point with band energies (10 atoms, 6×6×6 k-mesh, bands at 1 k-point, spin-polarised): 16 s on 4 vCPUs (AMD EPYC).", "BoltzTraP2, band interpolation and Boltzmann transport (10 atoms, 2 bands, 233 irreducible k-points): 4 s on 4 vCPUs (AMD EPYC).", "Together these used 24 vCPU-minutes."]}}